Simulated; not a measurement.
{"formula": "LaPtAl4", "space_group": "Cmcm", "property": "plasma frequency and Fermi velocity", "method": {"name": "r²SCAN", "program": "The DFT code and BoltzTraP2 26.3.1", "known_error": "In our tests on 28 metals, its plasma frequencies missed the measured ones by 13% in the median and were mostly too high, most of all in the magnets Fe and FeSn, at 1.7 and 2.6 times the measured."}, "notes": ["BoltzTraP2 interpolated the bands from 2760 irreducible k-points. The sums over the Fermi surface are at 300 K, without spin–orbit coupling. The plasma frequency is Drude's, unscreened. All electrons are taken to have one mean free path λ, which isn't calculated. Correlations that make electrons heavier are left out."], "structure": {"cell": {"a": 4.277, "b": 16.166, "c": 6.79}, "sites": [["La", "4c", 0, 0.3854, 0.25], ["Pt", "4c", 0, 0.7223, 0.25], ["Al", "4a", 0, 0, 0], ["Al", "4c", 0, 0.5728, 0.25], ["Al", "8f", 0, 0.1886, 0.0533]], "relaxed_in": "r²SCAN", "starting_structure": "a calculated one from the Alexandria database"}, "values": {"plasma_frequency_eV": 4.26, "rms_fermi_velocity_1e5_m_per_s": 6.37, "resistivity_times_mean_free_path_1e-16_ohm_m2": 18.7, "lowest_plasma_frequency_eV": 2.99, "highest_plasma_frequency_eV": 4.77, "resistivity_times_mean_free_path_along_best_axis_1e-16_ohm_m2": 14.2, "resistivity_times_mean_free_path_along_worst_axis_1e-16_ohm_m2": 35.6}, "ground_state": {"method": "r²SCAN", "program": "dft", "energy_above_hull_meV_per_atom": 33, "magnetic_order": "none"}, "notes_on_the_results": {"notes": ["The plasma frequency is 4.77 eV along c, 4.76 along a and 2.99 along b, with a root mean square of 4.26. On their own k-mesh, these sums have 0.33 states per eV and atom at the Fermi level.", "The resistivity times λ is 14.2 × 10⁻¹⁶ Ω m² along a, 16.1 along c and 35.6 along b, with a harmonic mean of 18.7."]}, "run_times": {"this_property": ["r²SCAN single point with band energies, 10 runs (12 atoms, 200 k-points): from 10 s (bands at 80 k-points) to 49 s (bands at 1,112 k-points) on 16 vCPUs (AMD EPYC), summing to 4.1 min.", "BoltzTraP2, band interpolation and Boltzmann transport, 5 runs (12 atoms, 6 bands): from 7 s (80 irreducible k-points) to 62 s (2,760 irreducible k-points) on 4 vCPUs (AMD EPYC), summing to 98 s.", "Together these used 72 vCPU-minutes."]}}